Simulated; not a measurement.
{"formula": "ScZrAu", "space_group": "Cmcm", "property": "relaxed structure and formation energy", "method": {"name": "r²SCAN", "program": "our DFT code", "known_error": "On alloys and other crystals with few anions or none in our tests, it missed measured formation enthalpies by 0.05 eV per atom and volumes by 1.5% on average. Its competing phases and elements may have used any of our builds. Put on one zero, their energies agreed within 0.13 meV per atom in nine of ten, but about one magnetic run in fifty ended in another state."}, "notes": ["A learned potential took the relaxation's first steps, and DFT finished it. No distortion of lower symmetry was looked for, except any that an order of spins or orbitals brings, so the crystal may be unstable against one.", "The values with spin–orbit coupling rest on a further run, with no atom moved and the spins started along c. All the others leave it out. In our tests on six compounds, our DFT code and VASP differed by 0.01 eV per atom on average in the coupling's effect on the formation energy.", "The hull is built from a list of measured and predicted phases of these elements, in the same method. Most of those were relaxed by a learned potential and then loosely by DFT, which in a few left the potential's cell as it was.", "In our tests the cohesive energies of 22 transition metals missed by 0.4 eV per atom on average, and a compound carries its elements' errors in proportion.", "The states at the Fermi level are averaged over about 0.1 eV.", "The formation energy is relative to hcp Sc (ferromagnetic in r²SCAN, unlike the real metal; the moments lower that metal by about 40 meV per Sc atom), ω-Zr (lower in r²SCAN than its usual form) and fcc Au.", "Our list of phases has no other structure of this formula, so none was compared."], "caution": "Some of these results are doubtful; see the notes after them.", "structure": {"cell": {"a": 3.433, "b": 15.327, "c": 4.756}, "sites": [["Sc", "4c", 0, 0.0783, 0.25], ["Zr", "4c", 0, 0.7641, 0.25], ["Au", "4c", 0, 0.414, 0.25]], "relaxed_in": "r²SCAN", "before_relaxation": {"source": "a calculated one from the Alexandria database", "space_group": "Cmcm", "cell": {"a": 3.456, "b": 15.351, "c": 4.737}, "sites": [["Sc", "4c", 0, 0.0786, 0.25], ["Zr", "4c", 0, 0.7599, 0.25], ["Au", "4c", 0, 0.4134, 0.25]]}}, "values": {"formation_energy_eV_per_atom": -0.5, "energy_above_hull_meV_per_atom": 97, "cohesive_energy_eV_per_atom": 4.88, "band_gap_eV": 0.0, "states_at_fermi_level_per_eV_per_atom": 0.83, "unenhanced_sommerfeld_coefficient_mJ_per_K2_per_mol_of_atoms": 1.97, "density_g_per_cm3": 8.84, "volume_Å3_per_atom": 20.86, "magnetic_order": "antiferromagnetic", "kind_of_order_is_decided_in_this_method": false, "net_moment_μB_per_formula_unit": 0.0, "formation_energy_with_spin_orbit_eV_per_atom": -0.524, "band_gap_with_spin_orbit_eV": 0.0, "states_at_fermi_level_with_spin_orbit_per_eV_per_atom": 0.84, "dimensions_of_bonding": 3, "is_polar": false, "nearest_neighbours_Å": {"Zr–Au": 2.87, "Sc–Au": 2.94}, "neighbours": {"Sc": "6 Au (4 at 2.94 and 2 at 3.05 Å), 4 Zr (2 at 3.32 and 2 at 3.39 Å) and 4 Sc (2 at 3.38 and 2 at 3.43 Å)", "Zr": "2 Au at 2.87 Å, 6 Zr (4 at 2.96 and 2 at 3.43 Å) and 4 Sc (2 at 3.32 and 2 at 3.39 Å)", "Au": "2 Zr at 2.87 Å and 6 Sc (4 at 2.94 and 2 at 3.05 Å)"}, "shortest_distances_of_other_pairs_Å": {"Au–Au": 3.43}, "lowest_mixture_of_other_formulas": [{"formula": "Zr3Au", "space_group": "Pm-3n", "share_of_atoms": 0.444, "formation_energy_eV_per_atom": -0.375, "structure_is_from": "the Materials Project"}, {"formula": "Sc2Au", "space_group": "Pnma", "share_of_atoms": 0.333, "formation_energy_eV_per_atom": -0.715, "structure_is_from": "the Materials Project"}, {"formula": "ScAu", "space_group": "Cmcm", "share_of_atoms": 0.222, "formation_energy_eV_per_atom": -0.86, "structure_is_by_analogy": true}], "energy_above_that_mixture_meV_per_atom": 97}, "notes_on_the_results": {"notes": ["The ScAu in the mixture lies 5 meV per atom below a measured form, which is in space group Pm-3m (COD 1510291).", "The magnetic order is undecided, since the lowest states are too close to rank with confidence. DFT often gives a metal weak moments that the real one lacks, so this one's may not be real."]}, "run_times": {"relaxation_and_ground_state": ["The learned potential PET-MAD, first guess at the structure, which DFT may not use (6 atoms): 13 s on 4 vCPUs (AMD EPYC).", "Our DFT code, r²SCAN single point, 7 runs: from 14 s (6 atoms, 280 k-points, light settings) to 91 s (12 atoms, 140 k-points, spin-polarised, light settings) on 4 vCPUs (Intel Xeon), summing to 5.0 min.", "Our DFT code, r²SCAN single point, 6 runs (spin-polarised): from 13 s (12 atoms, 432 k-points) to 61 s (12 atoms, 144 k-points, light settings) on 16 vCPUs, summing to 2.4 min.", "Our DFT code, r²SCAN relaxation (6 atoms, 336 k-points, spin-polarised, 9 steps): 41 s on 16 vCPUs (Intel Xeon).", "Our DFT code, r²SCAN single point with band energies (12 atoms, 432 k-points, bands at 184 k-points, spin-polarised): 26 s on 16 vCPUs (AMD EPYC).", "Our DFT code, r²SCAN single point with density of states (12 atoms, 70 k-points, 560-point k-mesh for the density of states, spin-polarised): 14 s on 16 vCPUs (AMD EPYC).", "Our DFT code, r²SCAN+SOC single point with density of states (12 atoms, 70 k-points, 560-point k-mesh for the density of states): 2.1 min on 16 vCPUs (Intel Xeon).", "Together these used 1.9 vCPU-hours."]}}